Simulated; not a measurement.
{"formula": "Mn2As", "space_group": "P4/nmm", "property": "surface energy and work function", "of": {"face": "(1 0 1)", "termination": "As, with Mn at 0.88 Å beneath it as cut"}, "method": {"name": "r²SCAN on a slab", "program": "dft", "known_error": "In our r²SCAN tests on four faces of Fe and Ni, work functions were 0.25 to 1.0 eV too low, and Fe's mean surface energy matched measurement; other magnets' are untested."}, "notes": ["The slab was started in the crystal's magnetic order, and no other was tried at the face.", "The surface stress is rough: in our test on one face of a metal, it went from 0.8 to 1.9 N/m with the mesh and the thickness.", "The moments are sizes, for each element's outermost atoms, however deep those lie. Each is within a sphere whose radius is about 0.4 of its atom's shortest bond, so a change in that bond at the face changes the value by that alone.", "The cut isn't flat, but goes round some atoms.", "The cut breaks 28.0 Mn–As (2.54 to 2.76 Å) and 14.0 Mn–Mn (2.74 to 2.83 Å) bonds per nm², for the two new faces together.", "The slab is bare and stoichiometric. A learned potential (PET-OMat) chose its cut and starting positions, from which r²SCAN relaxed it. A reconstruction may have been missed, and no other thickness was tried.", "The remaining notes are on the crystal's structure and ground state.", "r²SCAN can give a metal moments that are too large, or that the real one lacks, and can choose the wrong order.", "r²SCAN's large moments on Mn made several metals' volumes over 5% too large in our tests."], "caution": "The crystal's structure or ground state is in some doubt; see the notes after the results.", "structure": {"origin_choice": 2, "cell": {"a": 3.868, "c": 6.292}, "sites": [["Mn", "2a", 0.75, 0.25, 0], ["Mn", "2c", 0.25, 0.25, 0.328], ["As", "2c", 0.25, 0.25, 0.7322]], "relaxed_in": "r²SCAN", "starting_structure": "a measured one from the Crystallography Open Database", "slab": {"atoms": 48, "thickness_A": 13.2, "surface_cell": {"a": 3.87, "b": 14.77, "gamma": 90.0}}}, "values": {"surface_energy_J_per_m2": 1.27, "work_function_eV": 4.75, "tensile_surface_stress_averaged_over_directions_N_per_m": 1.4, "outer_atoms_move_out_from_slab_middle_A": {"As": -0.05}, "moment_within_spheres_of_topmost_atoms_μB": {"Mn": 4.19}, "their_moment_within_spheres_in_the_crystal_μB": {"Mn": 3.36}}, "ground_state": {"method": "r²SCAN", "program": "dft", "energy_above_hull_meV_per_atom": 0, "magnetic_order": "antiferromagnetic", "kind_of_order_is_decided_in_this_method": false}, "notes_on_the_results": {"notes": ["Another cut of this face gives 1.19 J/m².", "The remaining notes are on the crystal's structure and ground state.", "Its volume ends 6% larger than in the measured structure from which it began, which is beyond the usual error.", "The magnetic order is undecided, since the lowest states are too close to rank with confidence."]}, "run_times": {"this_property": ["The learned potential PET-OMat, first guess at the structure, which DFT may not use (12 atoms): 10 s on 4 vCPUs (AMD EPYC).", "The learned potential PET-OMat, screening and relaxations of candidate slabs, 3 runs (at most 96 atoms): from 37 s (1 face) to 3.6 min (12 faces) on 16 vCPUs, summing to 5.1 min.", "r²SCAN relaxation in a fixed cell, 4 runs (spin-polarised, cell with vacuum): from 12 s (12 atoms, 100 k-points, 4 steps) to 2.6 min (48 atoms, 30 k-points, 6 steps) on 16 vCPUs (AMD EPYC), summing to 5.1 min.", "r²SCAN single point, 7 runs (spin-polarised): from 22 s (12 atoms, 196 k-points, cell with vacuum) to 2.4 min (48 atoms, 56 k-points, cell with vacuum) on 16 vCPUs (AMD EPYC), summing to 7.9 min.", "Together these used 4.8 vCPU-hours.", "These runs were for 4 cuts of its faces together."]}}